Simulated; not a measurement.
{"formula": "SrMnBi2", "space_group": "I4/mmm", "property": "magnetic ground state among collinear orders", "method": {"name": "r²SCAN+rVV10", "program": "dft", "known_error": "On metals of V to Ni other than oxides and halides in our tests, it told rightly whether a magnet has a net moment or is an antiferromagnet in 82 of 96, made strong magnets' net moments 14% too large on average, and gave moments to 13 of 22 that have no magnetic order. Its competing phases and elements may have used one too. Put on one zero, their energies agreed within 0.13 meV per atom in nine of ten, but about one magnetic run in fifty ended in another state."}, "notes": ["The moments are spins alone, and a site's is that within a sphere whose radius is about 0.4 of its atom's shortest bond.", "The values with spin–orbit coupling rest on a further run, with no atom moved and the spins started along c. All the others leave it out.", "A real form can lie above another if it is made at high pressure or temperature. DFT can also misrank two forms, as r²SCAN puts rutile above anatase, and hcp Co above bcc.", "r²SCAN+rVV10 can give a metal moments that are too large, or that the real one lacks, and can choose the wrong order."], "caution": "Some of these results are doubtful; see the notes after them.", "values": {"magnetic_order": "antiferromagnetic", "kind_of_order_is_decided_in_this_method": true, "net_moment_μB_per_formula_unit": 0.0, "site_moments_μB": {"Mn": [4.27, -4.27]}, "with_spin_orbit": {"sizes_of_spin_moments_μB": {"Mn": 4.26}}, "without_it_on_the_same_k_points": {"sizes_of_spin_moments_μB": {"Mn": 4.27}}, "list_of_orders": [{"order": "the ground state's order (spins opposed in all of the Mn–Mn pairs at 3.22 Å and all at 11.68 Å)", "energy_meV_per_magnetic_atom": -257}, {"order": "spins opposed in all of the Mn–Mn pairs at 3.22 Å and none at 11.68 Å", "energy_meV_per_magnetic_atom": -256}, {"order": "spins opposed in half of the Mn–Mn pairs at 3.22 Å and all at 11.68 Å", "energy_meV_per_magnetic_atom": -196}, {"order": "spins opposed in half of the Mn–Mn pairs at 3.22 Å and none at 11.68 Å", "energy_meV_per_magnetic_atom": -195}, {"order": "parallel spins", "energy_meV_per_magnetic_atom": 0}]}, "structure": {"cell": {"a": 4.54, "c": 23.213}, "sites": [["Sr", "4e", 0, 0, 0.1147], ["Mn", "4d", 0, 0.5, 0.25], ["Bi", "4c", 0, 0.5, 0], ["Bi", "4e", 0, 0, 0.3243]], "relaxed_in": "r²SCAN+rVV10", "starting_structure": "a measured one from the Crystallography Open Database"}, "measured": ["The measured magnetic order is antiferromagnetic, in a G-type pattern, by neutron diffraction (quoted by Zhang et al., Nature Communications, 2016).", "The measured ordered moment of its Mn atoms is 3.75 μB, at 10 K, by neutron diffraction, on a single crystal (Guo et al., arXiv:1311.0308, 2013).", "A real order can be non-collinear, or repeat over a longer distance than any of the few arrangements that are calculated.", "An ordered moment that is measured by neutrons includes the orbital part, and in an antiferromagnet is lowered by zero-point fluctuations of the spins, while a calculated one is the spin within a sphere."], "ground_state": {"method": "r²SCAN+rVV10", "program": "dft", "energy_above_hull_meV_per_atom": 12}, "notes_on_the_results": {"notes": ["By their coarse meshes of k-points, the list's energies can be several meV off.", "The crystal lies 12 meV per atom above another structure of this formula, one from the Materials Project in space group I4/mmm too but with its atoms arranged differently.", "Spins are opposed in all of the Mn–Mn pairs at 3.21 Å and in none at 4.54 Å. The spins form alternating (101) layers, 2.2 Å apart.", "This is the lowest state found from seven collinear starts. The list's distances and energies, per Mn, are from rougher runs with fewer k-points, on the structure relaxed from parallel spins. With the two compared states relaxed and with the full k-points, this state lies 273 meV per Mn below parallel spins. The list leaves out further states, from −161 up."]}}